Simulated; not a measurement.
{"formula": "LiBF4", "space_group": "P3_121", "property": "lattice thermal conductivity", "of": {"temperature_K": 300}, "method": {"name": "the phonons' Boltzmann equation with three-phonon, four-phonon and isotope scattering, and wave-like tunnelling between branches, on forces from r²SCAN", "program": "The DFT code, phono3py 4.13 and FourPhonon 1.3, with our own scripts for the force constants", "known_error": "In our tests near 300 K, some in PBEsol, crystals that were too anharmonic for this method or had imaginary modes came out at 0.3 to 4 times the measured value."}, "notes": ["An element's sites are numbered in the order in which the structure lists them.", "Wavevectors q are in the reciprocal axes of the conventional cell.", "The remaining notes are on the crystal's structure and ground state.", "The gap of a halide in r²SCAN is typically 25 to 35% too narrow, by our tests."], "caution": "Some of these results are doubtful; see the notes after them.", "values": {"conductivity_W_per_m_K": null}, "structure": {"cell": {"a": 4.815, "c": 10.917}, "sites": [["Li", "3a", 0.4557, 0, "1/3"], ["B", "3b", 0.45, 0, "5/6"], ["F", "6c", 0.0889, 0.6628, 0.2657], ["F", "6c", 0.1529, 0.7418, 0.7983]], "relaxed_in": "r²SCAN", "starting_structure": "a measured one from the Crystallography Open Database"}, "ground_state": {"method": "r²SCAN", "program": "dft", "energy_above_hull_meV_per_atom": 5, "magnetic_order": "none"}, "notes_on_the_results": {"notes": ["The conductivity isn't settled, since the calculation gives its phonons a mean width of 38.5% of their frequencies, counting none as over 100%, which is too wide for the method, whose limit is 8%. That width may be the method's error, since the crystal has stiff bonds, with phonons up to 1159 cm⁻¹, and where such bonds swing, as in a molecular ion, this method can overstate four-phonon scattering. Without four-phonon scattering, whose calculated rates are unsure once they are so high, the mean width would be 6.2%. The fitted force constants give no imaginary phonon.", "The solution itself came to 1.08 W/(m K), as a mean over directions. That and the figures below may be far off, and count as no values. In our tests, crystals that were too anharmonic mostly came out at 0.4 to 0.9 times their measured conductivities, but CuI at 4 times. The force constants were fitted to the forces in 78 randomly displaced supercells, with Born charges found by perturbation theory with r²SCAN.", "By direction, the solution came to 1.04 W/(m K) in the plane of a and b, and 1.15 along c.", "The heat capacity is 2.31 MJ/(m³ K). In displacements as large as classical thermal motion's, the cubic forces are 16% of the harmonic ones. The strongest bonds set that figure, which says little of a loosely held atom. Over all the modes, most of which carry little heat, the phonons' widths are on average 38.5% of their frequencies, and would be 6.2% without four-phonon scattering. Four-phonon collisions make 58% of the scattering of those that carry the heat.", "Half of the heat is carried by phonons below 77 cm⁻¹, and nine tenths below 455, in a spectrum that reaches 1159 and whose widest gap runs from 797 to 1030. Half is carried by free paths of over 0.35 nm, in modes that hold 3.5% of the heat capacity. Half is carried by phonons that are faster than 1.5 km/s, and half by those that live longer than 0.36 ps. These medians follow whichever modes still carry the heat, so more scattering can raise them.", "By frequency, in steps of 50 cm⁻¹ from zero, the shares of the heat are 46, 6, 10, 5, 0, 0, 11, 4, 6 and 7%, with 5% above 500. By branch, counted from the lowest at each wavevector, the first 6 carry 10, 20, 13, 2, 2 and 1%, and the other 48 together 52%.", "These are the 8 modes with the largest shares of the heat on this mesh of 405 wavevectors, each with its number of equivalent wavevectors, its frequency, speed and lifetime, and their joint share: branch 2 at q = (1/9, 0, 0), ×6, 16 cm⁻¹, 2.0 km/s, 3.2 ps, 8.2%; branch 3 at q = (1/9, 0, 0), ×6, 24 cm⁻¹, 2.5 km/s, 1.2 ps, 4.3%; branch 3 at q = (0, 1/9, 1/5), ×6, 31 cm⁻¹, 2.8 km/s, 0.88 ps, 3.4%; branch 3 at q = (0, 0, 1/5), ×2, 21 cm⁻¹, 3.3 km/s, 1.8 ps, 2.7%; branch 2 at q = (1/9, 0, 1/5), ×6, 20 cm⁻¹, 1.9 km/s, 1.4 ps, 2.4%; branch 2 at q = (0, 0, 1/5), ×2, 11 cm⁻¹, 1.7 km/s, 4.2 ps, 1.6%; branch 1 at q = (1/9, 1/9, 2/5), ×12, 29 cm⁻¹, 1.5 km/s, 0.90 ps, 1.5%; branch 1 at q = (0, 1/9, 1/5), ×6, 18 cm⁻¹, 1.6 km/s, 1.2 ps, 1.5%. The modes nearest Γ also stand for the longer waves that the mesh misses, so their shares, and those of the lowest frequencies, depend on the mesh. The four-phonon rates are sampled at random, so the lifetime and share of a mode that is scattered mostly that way can be far off.", "It would be 30% higher without four-phonon scattering, the same with one isotope of each element, and the same by relaxation times, which treat every collision as resisting the flow. Tunnelling between modes gives 92% of it, or 0.99 W/(m K), which is left out of the shares of the heat above. In grains of 100 nm, whose walls scatter every phonon, it is 1.08 W/(m K), or 100% as much. That includes 0.99 W/(m K) of tunnelling, which was calculated again with the walls' scattering added to the modes' widths. Of the heat in those grains, tunnelling aside, half is carried below 89 cm⁻¹ and nine tenths below 455, and the lowest three branches carry 42%. With tunnelling, the conductivity within such a grain is 1.04 W/(m K) along a, 1.04 along b and 1.15 along c. Tunnelling isn't calculated again for the mean values without four-phonon scattering and with one isotope of each element, but is held at 0.99 W/(m K).", "By the fitted force constants, the lowest optical mode at Γ is 33 cm⁻¹, moving the atoms mostly perpendicular to c, with 86% of its kinetic energy on F (48% on F2 and 38% on F1); and the lowest mode of the waves that double the cell, at A, is 24 cm⁻¹, moving the atoms mostly perpendicular to c, with 83% of its kinetic energy on F (43% on F2 and 40% on F1) and 11% on B. Under 40 cm⁻¹ the fit can be off by tens of cm⁻¹, and can hide a weak instability. A mode can be low because its atoms are heavy, so these shares needn't show which atom is held most loosely.", "At 300 K its phonons are strongly damped. Heat then also shifts their frequencies, which is left out, and can change the value by a third or more. The widths and the four-phonon share may be too high, and the conductivity too low, since the crystal has stiff bonds, with phonons up to 1159 cm⁻¹, and where such bonds swing, as in a molecular ion, this method can overstate four-phonon scattering.", "In its harmonic spectrum, by frozen waves, a mode at Γ or on the zone's boundary is too soft, beside the calculation's noise, to be sure of its frequency or that it's real.", "The remaining notes are on the crystal's structure and ground state.", "The crystal lies 5 meV per atom above another structure of this formula, one from our own calculations in space group Cmcm."]}, "run_times": {"this_property": ["Drawing of randomly displaced supercells: 2 s on 4 vCPUs (AMD EPYC).", "r²SCAN single point, 38 runs: from 5 s (90 atoms, 3 k-points) to 13 s (90 atoms, 8 k-points) on 16 vCPUs, summing to 5.4 min.", "r²SCAN single point, 44 runs: from 8 s (54 atoms, 3 k-points) to 18 s (72 atoms, 4 k-points) on 4 vCPUs (AMD EPYC), summing to 9.1 min.", "r²SCAN DFPT permittivity and Born charges with their ground state (18 atoms, 75 k-points, further k-points of its own for the field's response): 12 s on 16 vCPUs (AMD EPYC).", "phono3py and FourPhonon, phonon Boltzmann transport with three-phonon scattering and randomly sampled four-phonon processes, after a fit of force constants to given forces (18 atoms, 405 three-phonon q-points): 3.5 min on 16 vCPUs (AMD EPYC).", "Together these used 3.0 vCPU-hours."]}}